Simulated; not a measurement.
{"formula": "Mg3Sn5", "space_group": "P4/mmm", "property": "electric field gradients and quadrupole couplings", "method": {"name": "r²SCAN", "program": "dft", "known_error": "In our tests on 74 crystals, 83 quadrupole couplings of various elements lay typically 10% from the measured ones, and within 25% four times in five, though small ones can be far off."}, "notes": ["The gradients are for atoms at rest. Vzz is the tensor's principal value of largest size. A coupling is the size of eQVzz/h, for the isotope's tabulated quadrupole moment Q (Stone, IAEA, INDC(NDS)-0833, 2021). A site's number counts its element's sites in the structure's order.", "Spin–orbit coupling is left out, which can move the gradients at and beside Sn. In our tests it moved some heavy elements' by next to nothing, and Bi's in Bi₂Se₃ by over half.", "The remaining notes are on the crystal's structure and ground state.", "r²SCAN puts grey tin, the reference for Sn, about 0.1 eV per atom too far below white tin, the metal (against the real difference in Mehl et al., arXiv:2010.07168). So a metal's formation energy can be about 0.1 eV too high for each Sn atom, as our fit to measured intermetallics also finds, with a wide scatter. That changes its energy above the hull only where elemental Sn is a competing phase."], "caution": "Some of these results are doubtful; see the notes after them.", "structure": {"cell": {"a": 3.365, "c": 17.282}, "sites": [["Mg", "1a", 0, 0, 0], ["Mg", "2h", 0.5, 0.5, 0.3807], ["Sn", "1b", 0, 0, 0.5], ["Sn", "2g", 0, 0, 0.2616], ["Sn", "2h", 0.5, 0.5, 0.1202]], "relaxed_in": "r²SCAN", "starting_structure": "a calculated one from the Alexandria database"}, "values": {"sites": {"Mg1": {"Vzz_1e21_V_per_m2": 0.02}, "Mg2": {"Vzz_1e21_V_per_m2": 0.1, "asymmetry": 0.0, "Vzz_axis": "along c", "isotope": "25Mg", "quadrupole_coupling_size_MHz": 0.459, "highest_NQR_line_MHz": 0.138}, "Sn1": {"Vzz_1e21_V_per_m2": -9.33, "asymmetry": 0.0}, "Sn2": {"Vzz_1e21_V_per_m2": -1.01, "asymmetry": 0.0}, "Sn3": {"Vzz_1e21_V_per_m2": -2.46, "asymmetry": 0.0}}}, "ground_state": {"method": "r²SCAN", "program": "dft", "energy_above_hull_meV_per_atom": 164, "magnetic_order": "none"}, "notes_on_the_results": {"notes": ["At Mg1, a coarser mesh of k-points changes the gradient by 66%.", "At Sn1, Sn2 and Sn3, a coarser mesh of k-points may change the gradient by up to a quarter, or by 0.04 × 10²¹ V/m² where it is small.", "At Mg1 the asymmetry comes out as 0.00, with Vzz along c, and 25Mg's coupling and highest NQR line as 0.109 and 0.033 MHz. Only Vzz is given as a value, and it shows only that the gradient is near zero, since in a metal so small a one may be mostly the k-mesh's noise."]}, "run_times": {"this_property": ["r²SCAN single point with electric field gradients (8 atoms, 2,028 k-points): 18 s on 16 vCPUs (Intel Xeon).", "r²SCAN single point with electric field gradients (8 atoms, 968 k-points): 36 s on 4 vCPUs (Intel Xeon).", "Together these used 7.2 vCPU-minutes."]}}